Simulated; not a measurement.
{"series": "Metals at charge 0 in amorphous silicon oxycarbide with 9% C and no H", "what_changes": "the metal", "about": "These values are gathered from the members' own records, and the series may have further members that aren't given here. A pair of members is compared in the methods that have both. The methods disagree on it if two put it in opposite orders, each by more than any stated margin, and it's otherwise too close to tell if one is within that margin. Signs are counted likewise. A percentage is null where the mean size is within the margin. Agreement between methods doesn't show that they're right.", "quantities": [{"quantity": "the barrier to moving 10 Å from the lowest site, in eV", "methods_and_checks": ["Plane-wave PAW DFT, at Γ, as means over one to four periodic amorphous cells. The cells were quenched by a learned potential, or built by bond switching with an assumed chemistry and annealed by one, and then relaxed by DFT. r²SCAN found the structures. The other methods are single points at its lowest sites and its one or two highest tops, and may themselves prefer others. DD-PBE0 is PBE0 with 1/ε∞ of exact exchange. The guest is one added atom, and a charge is the whole cell's. The barriers missed their check, as singly charged ions' barriers in SiO₂ and As₂Se₃ were about a quarter too low, and most other films and charges are unchecked. Cells scatter by about 20%, and barriers over 2.8 eV are usually too high, as lower chains are missed."], "members": [{"member": "Be", "note": "Some have doubts on their state or path.", "r²SCAN": 4.37, "PBEsol": 3.89, "HSE06": 4.45, "DD-PBE0": 4.63}, {"member": "Mg", "note": "Some have doubts on their state or path.", "r²SCAN": 2.96, "r²SCAN+rVV10": 2.94, "HSE06": 2.95, "DD-PBE0": 3.09}, {"member": "Al", "note": "Some have doubts on their state or path.", "r²SCAN": 3.2, "r²SCAN+rVV10": 3.12, "PBEsol": 2.83}, {"member": "Ti", "note": "Some have doubts on their state or path.", "r²SCAN+rVV10": 3.35, "PBEsol": 3.39, "HSE06": 3.44, "DD-PBE0": 3.42}, {"member": "V", "note": "Some have doubts on their state or path.", "r²SCAN+rVV10": 3.01, "DD-PBE0": 3.54}, {"member": "Cr", "note": "Some have doubts on their state or path.", "r²SCAN+rVV10": 2.87, "PBEsol": 2.96, "HSE06": 2.94, "DD-PBE0": 3.08}, {"member": "Mn", "r²SCAN": 2.46, "r²SCAN+rVV10": 2.42, "HSE06": 2.37, "DD-PBE0": 2.42}, {"member": "Fe", "note": "Some have doubts on their state or path.", "r²SCAN": 2.47, "r²SCAN+rVV10": 2.44, "PBEsol": 2.42, "HSE06": 2.64, "DD-PBE0": 2.87}, {"member": "Co", "note": "Some have doubts on their state or path.", "r²SCAN": 2.13, "r²SCAN+rVV10": 2.11, "PBEsol": 2.36}, {"member": "Ni", "note": "Some have doubts on their state or path.", "r²SCAN": 2.21, "PBEsol": 2.01, "HSE06": 2.3, "DD-PBE0": 2.4}, {"member": "Zn", "note": "Some have doubts on their state or path.", "r²SCAN": 1.61, "r²SCAN+rVV10": 1.59, "HSE06": 1.7, "DD-PBE0": 1.82}, {"member": "Ge", "note": "Some have doubts on their state or path.", "r²SCAN": 3.19, "r²SCAN+rVV10": 3.17, "PBEsol": 2.85, "DD-PBE0": 3.28}, {"member": "Mo", "note": "Some have doubts on their state or path.", "r²SCAN": 2.97, "r²SCAN+rVV10": 2.97, "DD-PBE0": 3.11}, {"member": "Ru", "note": "Some have doubts on their state or path.", "r²SCAN": 3.03, "PBEsol": 3.2}, {"member": "Rh", "r²SCAN": 2.26, "r²SCAN+rVV10": 2.29, "HSE06": 2.06}, {"member": "Pd", "r²SCAN+rVV10": 1.49, "PBEsol": 1.72, "HSE06": 1.18, "DD-PBE0": 1.06}, {"member": "Ag", "note": "Some have doubts on their state or path.", "r²SCAN": 0.92, "r²SCAN+rVV10": 0.91, "PBEsol": 0.73, "HSE06": 1.0, "DD-PBE0": 0.99}, {"member": "Cd", "note": "Some have doubts on their state or path.", "r²SCAN": 1.44, "PBEsol": 1.24, "HSE06": 1.63}, {"member": "Sn", "note": "Some have doubts on their state or path.", "r²SCAN+rVV10": 3.25, "PBEsol": 2.96, "HSE06": 3.38, "DD-PBE0": 3.46}, {"member": "Sb", "note": "Some have doubts on their state or path.", "r²SCAN": 2.7, "PBEsol": 2.5, "DD-PBE0": 2.86}, {"member": "Hf", "note": "Some have doubts on their state or path.", "r²SCAN": 6.46, "r²SCAN+rVV10": 6.42, "PBEsol": 5.97, "HSE06": 6.56, "DD-PBE0": 6.95}, {"member": "Ta", "note": "Some have doubts on their state or path.", "r²SCAN": 4.35, "PBEsol": 3.83, "DD-PBE0": 4.6}, {"member": "W", "note": "Some have doubts on their state or path.", "r²SCAN": 3.7, "r²SCAN+rVV10": 3.65, "PBEsol": 3.62, "HSE06": 3.81, "DD-PBE0": 3.85}, {"member": "Re", "note": "Some have doubts on their state or path.", "r²SCAN": 3.64, "r²SCAN+rVV10": 3.62, "PBEsol": 3.73, "HSE06": 3.66, "DD-PBE0": 3.62}, {"member": "Os", "note": "Some have doubts on their state or path.", "r²SCAN": 3.25, "r²SCAN+rVV10": 3.27, "PBEsol": 3.35}, {"member": "Ir", "note": "Some have doubts on their state or path.", "r²SCAN": 2.54, "r²SCAN+rVV10": 2.54, "PBEsol": 2.47, "DD-PBE0": 2.56}, {"member": "Pt", "HSE06": 2.51, "DD-PBE0": 2.47}, {"member": "Pb", "note": "Some have doubts on their state or path.", "r²SCAN": 2.83, "DD-PBE0": 3.05}, {"member": "Bi", "note": "Some have doubts on their state or path.", "r²SCAN+rVV10": 2.79, "DD-PBE0": 2.99}]}]}